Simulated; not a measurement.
{"formula": "ScCu2", "space_group": "I4/mmm", "property": "electron–phonon coupling and superconductivity", "method": {"name": "Harmonic phonons and their coupling to the electrons by linear response in r²SCAN, without spin–orbit coupling, and then the isotropic Eliashberg equations, with an assumed μ* of 0.13, the conventional value (arXiv:cond-mat/9604124), which we take at the phonons' root mean square energy", "program": "dft", "known_error": "In our tests on 39 superconductors it gave 0.3 to 5.5 times the measured transition temperature, and typically 1.3 times, on 20 its λ was typically 1.5 times the value inferred from experiment, and a few metals that hardly superconduct, or don't, got transitions of up to 12 K."}, "notes": ["The mesh of phonons stands for a supercell 12 Å wide. The electrons' smearing of 0.4 eV, with which the phonons were calculated, can hide a weak charge-density wave. For the sums over the Fermi surface, the phonons and their coupling were interpolated onto a much denser mesh.", "A transition temperature of zero means that none was found down to 0.1 K."], "caution": "The crystal's structure or ground state is in some doubt; see the notes after the results.", "structure": {"cell": {"a": 3.269, "c": 8.327}, "sites": [["Sc", "2a", 0, 0, 0], ["Cu", "4e", 0, 0, 0.3253]], "relaxed_in": "r²SCAN", "starting_structure": "a calculated one from the Materials Project"}, "values": {"electron_phonon_coupling_lambda": 0.23, "lambda_by_the_element_that_moves": {"Sc": 0.07, "Cu": 0.16}, "three_lowest_branches_share_of_lambda_percent": 50, "most_strongly_coupled_share_of_the_zone_that_gives_half_of_lambda_percent": 33, "superconducting_temperature_K": 0.0, "superconducting_temperature_at_other_mu_star_K": {"0.10": 0, "0.16": 0}, "superconducting_temperature_anisotropic_K": 0.0, "sommerfeld_coefficient_with_phonon_enhancement_mJ_per_K2_per_mol_of_formula_units": 3.2, "states_of_both_spins_at_fermi_level_per_eV_per_atom": 0.37, "plasma_energy_eV": 4.7, "root_mean_square_fermi_speed_1e6_m_per_s": 0.58, "coupling_weighted_logarithmic_mean_phonon_energy_meV": 15, "coupling_weighted_root_mean_square_phonon_energy_meV": 20, "lambda_times_mean_square_phonon_energy_meV2": 91, "phonon_energy_below_which_half_of_lambda_lies_meV": 16, "highest_phonon_energy_meV": 36}, "ground_state": {"method": "r²SCAN", "program": "dft", "energy_above_hull_meV_per_atom": 0, "magnetic_order": "none"}, "notes_on_the_results": {"notes": ["With an eighth of the points on the mesh for the Fermi surface, λ comes out within 1%. The full mesh's density of states is within 3% of the converged one. The phonons' own mesh wasn't refined. At q = (0.5, 0, 0.5) in the reciprocal axes of the cell that is given, where a distortion would double the primitive cell, the phonons are merely interpolated, so an instability there could be missed.", "The remaining notes are on the crystal's structure and ground state.", "Learned potentials relaxed some other structures of this formula and put them higher, and DFT didn't calculate them, so one may still be lower."]}, "run_times": {"this_property": ["r²SCAN single point (3 atoms, 200 k-points): 4 s on 4 vCPUs (AMD EPYC).", "r²SCAN relaxation (3 atoms, 864 k-points, 4 steps): 7 s on 4 vCPUs (AMD EPYC).", "r²SCAN relaxation (3 atoms, 4,800 k-points, 4 steps): 8 s on 16 vCPUs (AMD EPYC).", "r²SCAN DFPT electron–phonon coupling with its ground state, Boltzmann resistivity and Eliashberg equations (3 atoms, 864 k-points, 32-point q-mesh, 16,384-point fine k- and q-mesh): 18 min on 16 vCPUs (AMD EPYC).", "Together these used 4.9 vCPU-hours."]}}